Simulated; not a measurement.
{"formula": "GaAl4P5", "space_group": "Imm2", "property": "point defect", "of": {"defect": "P on Ga's site"}, "method": {"name": "DD-RSH-CAM supercell at one k-point, with the atoms held where r²SCAN left them after a search in PBEsol, and corrected for its size", "program": "VASP 6.6.1, with our DFT code for the band gap and the permittivities, and pydefect 0.10.1 for the correction", "known_error": "This sort of defect wasn't checked systematically, but donors' levels deeper than 0.1 eV were 0.4 eV from measured ones on average, and anion vacancies' 0.2 eV."}, "notes": ["VASP then ran DD-RSH-CAM on four of the defect's structures and on the perfect cell, with the atoms held. Those are the states that were stable in r²SCAN or might become so, and the hybrid hasn't tested any other charge. The valence-band top is the perfect cell's highest level, moved by r²SCAN's step from its k-point to the true top, and the gap of 2.4 eV is DD-RSH-CAM's by our DFT code. DD-RSH-CAM's share of exact exchange falls from 100% at short range to 13% at long range, which is the inverse of the crystal's electronic permittivity, and is half way between at 0.4 Å.", "Only the nearest neighbours are listed, so longer bonds may be left out.", "The remaining notes are on the crystal's structure and ground state.", "The gap in r²SCAN is typically 20 to 30% too narrow, by our tests."], "caution": "Some of these results are doubtful; see the notes after them.", "structure": {"cell": {"a": 3.873, "b": 19.354, "c": 5.471}, "sites": [["Ga", "2a", 0, 0, 0], ["Al", "4d", 0, 0.1998, 0.0002], ["Al", "4d", 0, 0.4002, 0], ["P", "2b", 0, 0.5, 0.7497], ["P", "4d", 0, 0.0999, 0.7497], ["P", "4d", 0, 0.3, 0.7502]], "relaxed_in": "r²SCAN", "starting_structure": "a guess, made by putting other elements into another crystal's structure, and relaxing or resizing it with learned potentials"}, "values": {"host_band_gap_eV": 2.45, "stable_charges": [2, 1, 0, -1], "transition_levels": [{"charges": "+2/+1", "above_valence_band_eV": 1.41, "below_conduction_band_eV": 1.04}, {"charges": "+1/0", "above_valence_band_eV": 1.57, "below_conduction_band_eV": 0.88}, {"charges": "0/-1", "above_valence_band_eV": 2.43, "below_conduction_band_eV": 0.02}]}, "ground_state": {"method": "r²SCAN", "program": "our DFT code", "energy_above_hull_meV_per_atom": 2, "magnetic_order": "none"}, "notes_on_the_results": {"notes": ["Charges from +2 to −2 were calculated, in a supercell of 50 atoms whose images lie 9.5 Å apart. There, at one mean-value k-point, away from Γ, VASP relaxed 16 defect structures with PBEsol, and then, with r²SCAN, the best at each charge that the defect held. A relaxation stops, often at its first step in the second functional, once it is predicted to gain under 4 meV more in the first or 8 meV in the second, and that gain is counted. One that runs out of steps may have up to 50 meV left. The size correction (after Kumagai and Oba) uses a static permittivity of 9.9.", "As the Fermi level rises through the gap, the defect's charge goes from +2 to +1, then 0, then −1. (+2/+1) lies 1.41 eV above the valence-band top and 1.04 eV below the conduction-band bottom. (+1/0) lies 1.57 eV above the valence-band top and 0.88 eV below the conduction-band bottom. (0/−1) lies 2.43 eV above the valence-band top and 0.02 eV below the conduction-band bottom.", "Counting from the valence-band top, the study from r²SCAN's energies, in HSE06's gap of 2.3 eV, has (+2/+1) at 1.24 eV; (+1/0) at 1.50 eV; (0/−1) at 2.24 eV. That puts (+2/+1) 1.03 eV, (+1/0) 0.78 eV and (0/−1) 0.03 eV below HSE06's conduction-band bottom.", "At a charge of +2, it has 4 P at 2.24 Å, where Ga had 4 P at 2.37 Å. At a charge of +1, with one unpaired electron and 84% of the atoms' spin on five P, it has 4 P at 2.30 to 2.33 Å, where Ga had 4 P at 2.37 Å. At a charge of 0, it has 3 P at 2.23 Å, where Ga had 4 P at 2.37 Å (of which 1 P is now 3.52 Å away), and lies 1.2 Å off the site. At a charge of −1, with one unpaired electron and 72% of the atoms' spin on three P, it has 3 P at 2.28 to 2.33 Å, where Ga had 4 P at 2.37 Å (of which 1 P is now 3.30 Å away), and lies 1.0 Å off the site.", "The charge +1 is stable by only 0.08 eV, which is within this method's error, so it may not be stable at all. The level (0/−1) lies so near the conduction-band bottom that the charge −1 may not be stable."]}, "run_times": {"this_property": ["Our DFT code, r²SCAN DFPT permittivity and Born charges with their ground state (10 atoms, 80 k-points, further k-points of its own for the field's response): 26 s on 16 vCPUs (AMD EPYC).", "Our DFT code, RPA@r²SCAN dielectric matrix at one q-point with its ground state (10 atoms, 9 k-points, 855 empty bands, 150 eV screening cutoff): 35 s on 16 vCPUs (AMD EPYC).", "Our DFT code, DD-RSH-CAM single point (10 atoms, 64 k-points): 46 s on 16 vCPUs (AMD EPYC).", "Our DFT code, DD-RSH-CAM's screened stand-in single point with band energies (10 atoms, 64 k-points, bands at 2 k-points): 63 s on 16 vCPUs (AMD EPYC).", "Our DFT code, r²SCAN single point (10 atoms, 48 k-points): 7 s on 4 vCPUs (AMD EPYC).", "Our DFT code, HSE06 single point with band energies (10 atoms, 64 k-points, bands at 2 k-points): 63 s on 16 vCPUs (AMD EPYC).", "Our DFT code, r²SCAN single point with band energies (10 atoms, 144 k-points, bands at 4 k-points): 11 s on 4 vCPUs (AMD EPYC).", "Our DFT code, r²SCAN DFPT Γ-point phonons, permittivity and Born charges with their ground state (10 atoms, 80 k-points, further k-points of its own for the field's response): 35 s on 16 vCPUs (AMD EPYC).", "pydefect, finite-size charge corrections, 19 runs: 2 to 3 s each on 4 vCPUs, summing to 39 s.", "Its runs, timed or not, include those on the perfect crystal, and the semilocal search for the defect's structures."]}}